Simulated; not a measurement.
{"formula": "IrSi3", "space_group": "P6_3mc", "property": "relaxed structure and ground state", "method": {"name": "rev-vdW-DF2", "program": "VASP 6.6.1", "in_general": "The crystal is relaxed with density functional theory in VASP, a plane-wave PAW code, using rev-vdW-DF2, a nonlocal van der Waals functional, with spin. DFT starts from a learned potential's guess (PET-MAD or PET-OMat) where that lies near the starting structure, and from the starting structure too where the guess goes far. A few collinear magnetic orders are tried wherever a moment survives, and the relaxation keeps the starting symmetry unless such an order lowers it. All this is at 0 K, for perfectly ordered crystals, without zero-point energy, spin–orbit coupling or a Hubbard U. VASP gives the energies, forces and stresses, and our own optimiser moves the atoms and the cell, with the stress corrected for the finite cutoff."}, "structure": {"cell": {"a": 4.776, "c": 6.369}, "sites": [["Ir", "2b", "1/3", "2/3", 0], ["Si", "6c", 0.1671, 0.8329, 0.3277]], "relaxed_in": "rev-vdW-DF2", "starting_structure": "a calculated one from the Materials Project", "before_relaxation": {"space_group": "P6_3mc", "cell": {"a": 4.778, "c": 6.423}, "sites": [["Ir", "2b", "1/3", "2/3", 0], ["Si", "6c", 0.1673, 0.8327, 0.3268]]}}, "values": {"volume_Å3_per_atom": 15.73, "density_g_per_cm3": 7.3, "formation_energy_eV_per_atom": 0.127, "band_gap_eV": 0.0, "magnetic_order": "none"}, "notes_on_the_results": {"notes": ["Relaxed IrSi₃: space group P6_3mc, 8 atoms in the primitive cell, 15.73 Å³ per atom, 7.30 g/cm³", "Neighbours: Ir has 9 Si (3 at 2.50 and 6 at 2.63 Å). Si has 4 Si (2 at 2.38 and 2 at 2.39 Å) and 3 Ir (1 at 2.50 and 2 at 2.63 Å).", "Formation energy: 0.127 eV per atom, from fcc Ir (space group Fm-3m) and Si (space group Fd-3m).", "Magnetism: no moments survive from a start with parallel spins.", "Band gap (rev-vdW-DF2): none, so it is a metal. The density of states at the Fermi level, averaged over about 0.1 eV, is 0.80 per eV per atom."]}, "run_times": {"this_calculation": ["The learned potential PET-MAD, first guess at the structure, which DFT may not use (8 atoms): 11 s on 4 vCPUs (Intel Xeon).", "VASP, rev-vdW-DF2 single point, 2 runs (8 atoms): 24 s (48 k-points, spin-polarised, light settings) and 39 s (567 k-points) on 16 vCPUs (Intel Xeon).", "The learned potential PET-OMat, finite-difference Hessian to precondition DFT's relaxation (8 atoms): 8 s on 4 vCPUs (Intel Xeon).", "VASP, rev-vdW-DF2 relaxation (8 atoms, 245 k-points, 4 steps): 73 s on 16 vCPUs (Intel Xeon).", "VASP, rev-vdW-DF2 single point with band energies (8 atoms, 384 k-points, bands at 104 k-points): 69 s on 16 vCPUs (Intel Xeon).", "Together these used 56 vCPU-minutes."]}}